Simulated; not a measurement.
{"formula": "YCo4Zn", "space_group": "F-43m", "property": "optical response and colour of a metal", "method": {"name": "r²SCAN", "program": "dft", "known_error": "In our tests on 21 metals, its reflectance near 633 nm missed the measured one by 4 percentage points in the median, but by 19 to 28 in copper, TiN and AuAl₂, and in an earlier test by 38 in VN."}, "notes": ["The spectrum is that of independent particles, without local fields or spin–orbit coupling. The free electrons' damping isn't calculated, but taken as 0.1 eV. The transitions between bands are smeared by 0.1 eV, and their lifetimes, which would smooth peaks and dips, are left out.", "A reflectance is a flat surface's at normal incidence, and the colour is that of its mirror reflection in daylight. They and ε are means over polarisations. The film is free-standing and has that mean ε, and the sunlight is AM1.5G. The sphere is far smaller than the wavelength, and a value for a range is a mean over photon energy.", "These are the figures of the magnetic order that is given, and can change much with that order. The plasma energy and colour can be far off if the moments are false.", "The lowest plasmon is taken as the first energy at which ε₁ rises through zero with an ε₂ under 2, or under 5 if that zero is sharp. The strongest peak of energy loss can lie far higher. Over 8 eV ε₁ often grazes zero, so the plasmon can be many eV wide, and another zero could have counted. Its energy hasn't been tested against measurement.", "The remaining notes are on the crystal's structure and ground state.", "r²SCAN puts the magnetic metals Cr, Fe and Co too low in energy beside many of their compounds, so one that has been made can seem unstable, most of all where that element is among its competing phases.", "r²SCAN can give a metal moments that are too large, or that the real one lacks, and can choose the wrong order."], "structure": {"cell": {"a": 6.925}, "sites": [["Y", "4a", 0, 0, 0], ["Co", "16e", 0.6249, 0.6249, 0.6249], ["Zn", "4c", 0.25, 0.25, 0.25]], "relaxed_in": "r²SCAN", "starting_structure": "a calculated one from the Alexandria database"}, "values": {"unscreened_plasma_energy_of_free_electrons_eV": 4.13, "lowest_plasmon_eV": 14.63, "interband_onset_eV": null, "reflectance_percent": {"450 nm": 54, "550 nm": 60, "633 nm": 64, "650 nm": 66}, "permittivity_at_633_nm": {"ε1": -9.4, "ε2": 19}, "interband_ε2": {"0.5 eV": 78, "0.75 eV": 70, "1 eV": 48, "1.25 eV": 30, "1.5 eV": 30, "2 eV": 18, "3 eV": 11, "5 eV": 8.1}, "plasmonic_quality_−ε1/ε2_at_633_nm": 0.49, "colour_CIELAB": {"L*": 82, "a*": 0, "b*": 6, "C*": 6}, "sunlight_absorbed_by_an_opaque_piece_percent": 36, "daylight_through_a_10_nm_film_percent": 24, "absorption_of_a_small_sphere_in_water_um2_per_um3": {"400 to 700 nm": 18, "700 to 1350 nm": 4.2}, "mean_interband_ε2_from_800_to_2500_nm": 50}, "ground_state": {"method": "r²SCAN", "program": "dft", "energy_above_hull_meV_per_atom": 102, "magnetic_order": "ferromagnetic"}, "notes_on_the_results": {"notes": ["With the transitions between bands, the lowest plasmon lies at 14.63 eV, where the mean ε₁ rises through zero and ε₂, with the free electrons' part, is 1.0.", "Up to 8 eV, the mean ε₂ of the transitions between bands has a local peak of 83 at 0.6 eV. It is already over 1 at 0.3 eV, the lowest energy that is looked at, so no onset is given. A clear window, in which it stays under 1 just above the plasmon, is looked for only where the plasmon lies under 5 eV.", "The absorption of a small sphere of it in water has no strong, clear peak between 0.5 and 5 eV, but rises to 60 μm² per μm³ by 5 eV. The sphere's plasmon needs ε₁ near −3.5 and a small ε₂."]}, "run_times": {"this_property": ["r²SCAN single point with independent-particle optics (6 atoms, 10×10×10 k-mesh, 101 bands, k·p interpolation between the k-points, spin-polarised): 88 s on 4 vCPUs (AMD EPYC)."]}}